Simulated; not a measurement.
{"formula": "WTe2", "space_group": "Pmn2_1", "property": "barrier to an atom's migration", "of": {"atom": "Te", "mechanism": "interstitial", "path": "the easiest"}, "method": {"name": "a search for hops in the learned potential PET-MAD, which gave no path to be calculated in r²SCAN+rVV10", "program": "UPET 0.3.1 and ASE 3.30", "known_error": "For self-interstitials in our tests, plain r²SCAN was within 0.06 eV of the measured barrier in four pure metals, and 0.8 eV above it in platinum."}, "notes": ["Within one search, any second potential only recalculates the energies, with no atom moved, and its figures aren't given here.", "The values leave out spin–orbit coupling."], "caution": "The crystal's structure or ground state is in some doubt; see the notes after the results.", "structure": {"cell": {"a": 3.5, "b": 6.278, "c": 14.383}, "sites": [["W", "2a", 0, 0.0565, 0], ["W", "2a", 0, 0.5882, 0.4853], ["Te", "2a", 0, 0.1921, 0.3914], ["Te", "2a", 0, 0.3144, 0.8481], ["Te", "2a", 0, 0.6603, 0.0938], ["Te", "2a", 0, 0.8453, 0.6371]], "relaxed_in": "r²SCAN+rVV10", "starting_structure": "a calculated one from the Materials Project"}, "values": {"barrier_eV": null}, "ground_state": {"method": "r²SCAN+rVV10", "program": "dft", "energy_above_hull_meV_per_atom": 0, "magnetic_order": "none"}, "notes_on_the_results": {"notes": ["No barrier is given, since in the learned potential PET-MAD the atoms round the interstitial rearrange too far for it to be followed from site to site. That rests on structures that the potential relaxed and DFT didn't.", "The remaining notes are on the crystal's structure and ground state.", "The ground state's bands, in r²SCAN+rVV10, touch or overlap only slightly, and that functional can close a real gap."]}, "run_times": {"this_property": ["The learned potential PET-MAD, relaxations and nudged elastic bands for an interstitial's hops, unfinished (49 atoms): 40 s on 16 vCPUs (Intel Xeon)."]}}